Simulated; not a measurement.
{"formula": "Sc5Sb4As", "space_group": "I4/mmm", "property": "relaxed structure and formation energy", "method": {"name": "r²SCAN", "program": "dft", "known_error": "On compounds other than oxides and halides in our tests, it missed measured formation enthalpies by 0.06 eV per atom and volumes by 1.6% on average. Its competing phases and elements may have used any of our builds. Put on one zero, their energies agreed within 0.13 meV per atom in nine of ten, but about one magnetic run in fifty ended in another state."}, "notes": ["A learned potential took the relaxation's first steps, and DFT finished it. No distortion of lower symmetry was looked for, except any that an order of spins or orbitals brings, so the crystal may be unstable against one.", "The values with spin–orbit coupling rest on a further run, with no atom moved. All the others leave it out.", "The hull is built from a list of measured and predicted phases of these elements, in the same method. Most of those were relaxed by a learned potential and then loosely by DFT, which in a few left the potential's cell as it was.", "In our tests the cohesive energies of 22 transition metals missed by 0.4 eV per atom on average, and a compound carries its elements' errors in proportion.", "The states at the Fermi level are averaged over about 0.1 eV.", "A label such as Sc1 counts that element's sites, in the structure's order.", "Our list of phases has no other structure of this formula, so none was compared."], "structure": {"cell": {"a": 4.11, "c": 28.991}, "sites": [["Sc", "2a", 0, 0, 0], ["Sc", "4e", 0, 0, 0.2006], ["Sc", "4e", 0, 0, 0.4063], ["Sb", "4e", 0, 0, 0.0993], ["Sb", "4e", 0, 0, 0.3023], ["As", "2b", 0, 0, 0.5]], "relaxed_in": "r²SCAN", "before_relaxation": {"source": "a calculated one from the Alexandria database", "space_group": "I4/mmm", "cell": {"a": 4.114, "c": 29.028}, "sites": [["Sc", "2a", 0, 0, 0], ["Sc", "4e", 0, 0, 0.2011], ["Sc", "4e", 0, 0, 0.4065], ["Sb", "4e", 0, 0, 0.0997], ["Sb", "4e", 0, 0, 0.3027], ["As", "2b", 0, 0, 0.5]]}}, "values": {"formation_energy_eV_per_atom": -1.189, "energy_above_hull_meV_per_atom": 26, "cohesive_energy_eV_per_atom": 4.51, "band_gap_eV": 0.0, "states_at_fermi_level_per_eV_per_atom": 0.14, "unenhanced_sommerfeld_coefficient_mJ_per_K2_per_mol_of_atoms": 0.32, "density_g_per_cm3": 5.34, "volume_Å3_per_atom": 24.48, "magnetic_order": "none", "formation_energy_with_spin_orbit_eV_per_atom": -1.191, "band_gap_with_spin_orbit_eV": 0.0, "states_at_fermi_level_with_spin_orbit_per_eV_per_atom": 0.13, "dimensions_of_bonding": 3, "is_polar": false, "nearest_neighbours_Å": {"Sc–As": 2.72, "Sc–Sb": 2.88}, "neighbours": {"Sc1": "2 Sb at 2.88 Å and 4 As at 2.91 Å", "Sc2": "6 Sb (4 at 2.91, 1 at 2.94 and 1 at 2.95 Å) [octahedron]", "Sc3": "1 As at 2.72 Å and 5 Sb (4 at 2.91 and 1 at 3.02 Å)", "Sb1": "6 Sc (1 at 2.88, 4 at 2.91 and 1 at 2.94 Å) [octahedron, angles 87 to 93°]", "Sb2": "6 Sc (4 at 2.91, 1 at 2.95 and 1 at 3.02 Å) [octahedron]", "As": "6 Sc (2 at 2.72 and 4 at 2.91 Å) [AsSc₆ octahedron]"}, "shortest_distances_of_other_pairs_Å": {"Sc–Sc": 3.98}, "lowest_mixture_of_other_formulas": [{"formula": "ScSb", "space_group": "Fm-3m", "share_of_atoms": 0.8, "formation_energy_eV_per_atom": -1.121, "structure_is_from": "the Materials Project"}, {"formula": "ScAs", "space_group": "Fm-3m", "share_of_atoms": 0.2, "formation_energy_eV_per_atom": -1.593, "structure_is_from": "the Materials Project"}], "energy_above_that_mixture_meV_per_atom": 26}, "notes_on_the_results": {"notes": ["Through its 4 As, Sc1 shares edges with 4 Sc, and corners with 12 Sc (Sc–As–Sc 90 to 180°). Through its 1 As, Sc3 shares corners with 5 Sc (Sc–As–Sc 90 to 180°). That count leaves out Sb.", "The formation energy is relative to hcp Sc (ferromagnetic in r²SCAN, unlike the real metal; the moments lower that metal by about 40 meV per Sc atom), rhombohedral Sb and black As (not its usual form).", "No lower state came from starting with parallel spins.", "Its electrons could fill whole bands, but these overlap the next by at least 0.71 eV."]}, "run_times": {"relaxation_and_ground_state": ["The learned potential PET-MAD, first guess at the structure, which DFT may not use (10 atoms): 13 s on 4 vCPUs (AMD EPYC).", "r²SCAN single point, 5 runs (10 atoms): from 8 s (144 k-points, light settings) to 18 s (400 k-points) on 4 vCPUs (AMD EPYC), summing to 63 s.", "r²SCAN relaxation (10 atoms, 243 k-points, 4 steps): 8 s on 16 vCPUs (AMD EPYC).", "r²SCAN single point with band energies (10 atoms, 200 k-points, bands at 106 k-points): 13 s on 16 vCPUs (AMD EPYC).", "r²SCAN single point with density of states (10 atoms, 81 k-points, 648-point k-mesh for the density of states): 18 s on 4 vCPUs (AMD EPYC).", "r²SCAN+SOC single point with density of states (10 atoms, 81 k-points, 648-point k-mesh for the density of states): 39 s on 16 vCPUs (AMD EPYC).", "Together these used 22 vCPU-minutes."]}}